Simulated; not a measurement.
{"formula": "CaLaCuZn", "space_group": "F-43m", "property": "relaxed structure and formation energy", "method": {"name": "r²SCAN", "program": "dft", "known_error": "On alloys and other crystals with few anions or none in our tests, it missed measured formation enthalpies by 0.05 eV per atom and volumes by 1.5% on average. Its competing phases and elements may have used any of our builds. Put on one zero, their energies agreed within 0.13 meV per atom in nine of ten, but about one magnetic run in fifty ended in another state."}, "notes": ["A learned potential took the relaxation's first steps, and DFT finished it. No distortion of lower symmetry was looked for, except any that an order of spins or orbitals brings, so the crystal may be unstable against one.", "The hull is built from a list of measured and predicted phases of these elements, in the same method. Most of those were relaxed by a learned potential and then loosely by DFT, which in a few left the potential's cell as it was.", "In our tests the cohesive energies of 22 transition metals missed by 0.4 eV per atom on average, and a compound carries its elements' errors in proportion.", "The states at the Fermi level are averaged over about 0.1 eV.", "Our list of phases has no other structure of this formula, so none was compared."], "structure": {"cell": {"a": 7.292}, "sites": [["Ca", "4a", 0, 0, 0], ["La", "4b", 0.5, 0.5, 0.5], ["Cu", "4c", 0.25, 0.25, 0.25], ["Zn", "4d", 0.75, 0.75, 0.75]], "relaxed_in": "r²SCAN", "before_relaxation": {"source": "a calculated one from the Alexandria database", "space_group": "F-43m", "cell": {"a": 7.333}, "sites": [["Ca", "4a", 0, 0, 0], ["La", "4b", 0.5, 0.5, 0.5], ["Cu", "4c", 0.25, 0.25, 0.25], ["Zn", "4d", 0.75, 0.75, 0.75]]}}, "values": {"formation_energy_eV_per_atom": -0.195, "energy_above_hull_meV_per_atom": 39, "cohesive_energy_eV_per_atom": 3.04, "band_gap_eV": 0.0, "states_at_fermi_level_per_eV_per_atom": 0.64, "unenhanced_sommerfeld_coefficient_mJ_per_K2_per_mol_of_atoms": 1.5, "density_g_per_cm3": 5.28, "volume_Å3_per_atom": 24.23, "magnetic_order": "none", "dimensions_of_bonding": 3, "is_polar": false, "nearest_neighbours_Å": {"Ca–Cu": 3.16, "Ca–Zn": 3.16, "La–Cu": 3.16}, "neighbours": {"Ca": "4 Cu at 3.16 Å, 4 Zn at 3.16 Å and 6 La at 3.65 Å", "La": "4 Cu at 3.16 Å, 4 Zn at 3.16 Å and 6 Ca at 3.65 Å", "Cu": "4 La at 3.16 Å and 4 Ca at 3.16 Å", "Zn": "4 Ca at 3.16 Å and 4 La at 3.16 Å"}, "shortest_distances_of_other_pairs_Å": {"Cu–Zn": 3.65}, "lowest_mixture_of_other_formulas": [{"formula": "CaLaZn2", "space_group": "Fm-3m", "share_of_atoms": 0.5, "formation_energy_eV_per_atom": -0.322, "structure_is_from": "the Materials Project"}, {"formula": "LaCu2", "space_group": "P6/mmm", "share_of_atoms": 0.375, "formation_energy_eV_per_atom": -0.195, "structure_is_from": "the Materials Project"}, {"formula": "Ca", "share_of_atoms": 0.125}], "energy_above_that_mixture_meV_per_atom": 39}, "notes_on_the_results": {"notes": ["The formation energy is relative to fcc Ca, double hcp La, fcc Cu and hcp Zn.", "No lower state came from starting with parallel or opposed spins."]}, "run_times": {"relaxation_and_ground_state": ["The learned potential PET-MAD, first guess at the structure, which DFT may not use (4 atoms): 10 s on 4 vCPUs (AMD EPYC).", "r²SCAN single point, 9 runs: from 6 s (4 atoms, 7×7×7 k-mesh, light settings) to 23 s (8 atoms, 256 k-points, spin-polarised, light settings) on 4 vCPUs (AMD EPYC), summing to 90 s.", "r²SCAN relaxation, 2 runs (4 atoms, 4 steps): 9 s (432 k-points) and 19 s (13×13×13 k-mesh) on 4 vCPUs (AMD EPYC).", "r²SCAN single point with band energies (4 atoms, 8×8×8 k-mesh, bands at 96 k-points): 14 s on 4 vCPUs (AMD EPYC).", "Together these used 9.5 vCPU-minutes."]}}